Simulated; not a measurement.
{"material": "amorphous Bi₄₆Ga₄₀Te₁₄ oxide", "nominal_atomic_percent": {"Bi": 17.9, "Ga": 15.56, "O": 61.09, "Te": 5.45}, "how_its_cells_were_made": "The learned potential PET-MAD-S 1.6 cooled 6 melts of about 101 atoms (starting temperature 3500 to 4000 K) at 77 to 89 K/ps, with its pressure corrected to DFT's, to 45% of their starting temperature, and then to 300 K in a few ps. VASP, in r²SCAN+rVV10 without spin, then relaxed each glass's atoms and volume at 0 K. Springs kept the hot anions from pairing. So fast a quench leaves more disorder than a real glass has, and the composition may really crystallise or unmix.", "cell": "Number 2 of 6. One cell's values scatter about the glass's.", "atoms_in_the_cell": {"Bi": 17, "Ga": 15, "O": 60, "Te": 6}, "structure": {"method": "A learned potential's quench, last relaxed in r²SCAN+rVV10 by our DFT code.", "cubic_cell_side_angstrom": 11.739, "positions_angstrom": {"Bi": [[0.44, 0.59, 8.64], [1.61, 5.94, 10.85], [2.59, 9.22, 9.96], [9.35, 8.78, 8.85], [6.76, 7.93, 6.13], [0.35, 8.41, 3.76], [3.44, 9.3, 6.17], [2.97, 11.16, 2.69], [6.29, 7.14, 9.66], [10.11, 4.74, 8.54], [9.7, 5.56, 0.15], [9.12, 11.04, 3.01], [6.2, 2.1, 6.56], [10.76, 9.05, 0.19], [3.71, 7.1, 3.51], [6.27, 10.56, 8.56], [2.02, 2.51, 0.46]], "Ga": [[4.68, 5.03, 7.22], [10.56, 6.66, 6.1], [7.75, 9.45, 0.05], [9.02, 1.71, 8.26], [10.67, 2.1, 11.0], [7.73, 5.03, 5.71], [9.32, 11.03, 6.31], [4.68, 9.02, 0.65], [1.69, 6.36, 7.46], [9.25, 2.3, 5.02], [0.54, 5.22, 2.27], [0.46, 11.44, 5.02], [0.35, 9.47, 7.52], [4.18, 0.0, 10.8], [6.83, 1.36, 10.36]], "O": [[8.98, 7.92, 11.66], [7.46, 0.56, 1.88], [9.19, 1.18, 6.5], [9.38, 1.51, 3.41], [9.21, 10.51, 0.28], [0.53, 1.38, 5.73], [8.24, 9.91, 7.4], [6.31, 5.76, 6.65], [7.58, 2.46, 11.54], [1.35, 10.3, 6.17], [10.45, 3.88, 10.64], [9.28, 5.47, 6.52], [3.69, 8.75, 2.22], [4.81, 5.01, 9.12], [1.03, 10.81, 3.33], [0.41, 5.78, 6.24], [11.28, 3.11, 7.61], [11.34, 6.71, 11.21], [1.78, 8.21, 7.89], [10.29, 7.06, 4.31], [5.47, 2.35, 9.38], [5.99, 11.51, 10.74], [5.59, 1.15, 4.75], [1.03, 5.47, 8.94], [3.64, 10.88, 9.19], [10.26, 1.12, 9.47], [3.3, 6.05, 6.71], [10.8, 10.92, 7.54], [7.63, 3.25, 5.29], [0.74, 10.28, 9.3], [7.28, 9.21, 9.97], [1.32, 6.87, 2.61], [10.47, 10.77, 4.84], [7.9, 11.32, 4.83], [4.67, 3.41, 6.38], [2.41, 8.1, 4.75], [7.61, 6.21, 4.27], [6.4, 9.14, 1.18], [7.62, 0.66, 8.85], [4.55, 8.08, 10.8], [3.44, 10.41, 0.12], [3.79, 10.81, 4.59], [1.36, 4.01, 3.45], [0.69, 1.49, 10.79], [10.46, 5.29, 2.07], [3.66, 3.85, 1.79], [2.73, 1.6, 3.21], [2.81, 3.78, 10.52], [8.48, 3.43, 8.35], [10.53, 8.63, 2.23], [8.16, 8.86, 3.84], [10.62, 3.54, 4.96], [9.99, 1.66, 0.89], [5.83, 10.36, 6.14], [1.0, 4.53, 0.58], [5.02, 8.08, 4.92], [10.72, 8.19, 7.13], [5.58, 8.23, 8.01], [8.28, 7.07, 8.54], [3.93, 1.69, 11.43]], "Te": [[4.72, 3.65, 10.53], [8.77, 7.26, 3.12], [3.19, 3.38, 3.51], [0.45, 3.31, 5.94], [5.97, 11.07, 4.41], [8.32, 2.19, 1.64]]}}, "density": {"method": "The volume that VASP's r²SCAN+rVV10 gave after the learned potential's quench.", "known_error": "It was 4% from the measured density (root mean square) in 45 oxide glasses and dense films.", "g_per_cm3": 6.49}, "thermal_conductivity": {"method": "Calculated by the harmonic theory of Allen and Feldman, in r²SCAN+rVV10 without spin, by our plane-wave PAW DFT code. That relaxed the cell's atoms again at its volume, to 0.003 eV/Å, and found its force constants by perturbation theory, at 500 eV and Γ. They were interpolated to 4×4×4 wavevectors, with the long-ranged forces of the Born charges. A mode's diffusivity sums its couplings to the others by the heat flux, and we gave that sum's delta function a Gaussian's standard deviation of 0.88 meV, which is four spacings of the lower half of the modes. The modes have Bose–Einstein statistics, and the structure is frozen at every temperature. Anharmonicity, the long free paths of sound waves, any electrons' heat and a film's interfaces are left out.", "known_error": "It usually reads low, and it failed its check on films. For about 55 bulk oxide glasses at room temperature, it gave a median 0.8 of the measured value, and 0.65 to 1.1 for eight in ten. About a quarter of those were measured as diffusivities, which we multiplied by our own heat capacities. For 19 oxide and nitride films the median was 0.8 too, but that range was 0.5 to 1.6, and it predicted the changes between one laboratory's films no better than assuming none. In–Zn and In–Ga–Zn oxides read 0.45 to 0.75, and no oxide of Hf or Zr could be checked. Other temperatures are nearly unchecked, and the cold values can be much lower still, as Si₃N₄'s was at 100 K.", "at_300_k_w_per_m_k": 0.439, "along_x_y_and_z_at_300_k_w_per_m_k": [0.469, 0.429, 0.419], "by_temperature_w_per_m_k": {"100 K": 0.253, "150 K": 0.326, "200 K": 0.377, "250 K": 0.413, "300 K": 0.439, "400 K": 0.471, "500 K": 0.489, "600 K": 0.5}}, "dielectric_response": {"method": "Perturbation theory in r²SCAN+rVV10 by our DFT code, on a shifted 2×2×2 mesh, with the ions' part from the harmonic modes at Γ. One soft mode can dominate that part in a cell.", "known_error": "These weren't themselves checked against measurements. In 356 oxide cells both constants were a median 2% above those of a method in VASP, whose static constant erred by about 25% against measured oxides. That one was 1.6 to 1.8 times too high for five of nine films with much La or Zr, and only 0.4 to 0.6 of the four highest measured constants, those of Nb₂O₅, SrTa₂O₆, LaLuO₃ and a bismuth borate.", "electronic_dielectric_constant": 4.17, "static_dielectric_constant": 16.6, "mean_born_charges_e": {"Bi": 3.81, "Ga": 2.97, "O": -2.19, "Te": 3.72}}, "run_times": ["r²SCAN+rVV10 relaxation, perturbation theory with a field and Allen–Feldman sums in our DFT code (98 atoms): 519 s on 16 vCPUs (AMD EPYC)."]}